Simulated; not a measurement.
{"formula": "Y3MgC3", "space_group": "Pmma", "property": "relaxed structure and formation energy", "method": {"name": "r²SCAN+rVV10", "program": "dft", "known_error": "On layered crystals in our tests, it missed measured formation enthalpies by 0.08 eV per atom and volumes by 1.9% on average. Its competing phases and elements may have used any of our builds. Put on one zero, their energies agreed within 0.13 meV per atom in nine of ten, but about one magnetic run in fifty ended in another state."}, "notes": ["A learned potential took the relaxation's first steps, and DFT finished it. No distortion of lower symmetry was looked for, except any that an order of spins or orbitals brings, so the crystal may be unstable against one.", "The hull is built from a list of measured and predicted phases of these elements, in the same method. Most of those were relaxed by a learned potential and then loosely by DFT, which in a few left the potential's cell as it was.", "In our tests the cohesive energies of 22 transition metals missed by 0.4 eV per atom on average, and a compound carries its elements' errors in proportion.", "The states at the Fermi level are averaged over about 0.1 eV.", "A label such as Y1 counts that element's sites, in the structure's order.", "Our list of phases has no other structure of this formula, so none was compared."], "values": {"formation_energy_eV_per_atom": -0.419, "energy_above_hull_meV_per_atom": 0, "cohesive_energy_eV_per_atom": 5.84, "band_gap_eV": 0.0, "states_at_fermi_level_per_eV_per_atom": 0.28, "unenhanced_sommerfeld_coefficient_mJ_per_K2_per_mol_of_atoms": 0.66, "density_g_per_cm3": 4.07, "volume_Å3_per_atom": 19.05, "magnetic_order": "none", "dimensions_of_bonding": 2, "is_polar": false, "nearest_neighbours_Å": {"C–C": 1.32, "Mg–C": 2.24, "Y–C": 2.34}, "neighbours": {"Y1": "9 C (5 at 2.56 and 4 at 2.68 Å) and 8 Y (6 at 3.56 and 2 at 3.62 Å)", "Y2": "3 C (1 at 2.34 and 2 at 2.44 Å), 4 Mg (2 at 3.30 and 2 at 3.54 Å) and 5 Y (1 at 3.34 and 4 at 3.56 Å)", "Mg": "1 C at 2.24 Å and 4 Y at 3.30 Å", "C1": "1 Mg at 2.24 Å and 5 Y (4 at 2.44 and 1 at 2.56 Å)", "C2": "1 C at 1.32 Å and 5 Y (1 at 2.34, 2 at 2.56 and 2 at 2.68 Å)"}, "shortest_distances_of_other_pairs_Å": {"Mg–Mg": 3.53}, "lowest_mixture_of_other_formulas": [{"formula": "Y3C4", "space_group": "P4/mnc", "share_of_atoms": 0.635, "formation_energy_eV_per_atom": -0.499, "structure_is_from": "the Materials Project"}, {"formula": "Y6Mg23C", "space_group": "Fm-3m", "share_of_atoms": 0.186, "formation_energy_eV_per_atom": -0.118, "structure_is_by_analogy": true}, {"formula": "Y2C", "space_group": "R-3m", "share_of_atoms": 0.179, "formation_energy_eV_per_atom": -0.428, "structure_is_from": "the Materials Project"}], "energy_above_that_mixture_meV_per_atom": -4}, "structure": {"cell": {"a": 7.051, "b": 3.556, "c": 10.636}, "sites": [["Y", "2e", 0.25, 0, 0.0376], ["Y", "4j", 0.0129, 0.5, 0.2809], ["Mg", "2e", 0.25, 0, 0.4894], ["C", "2e", 0.25, 0, 0.2786], ["C", "4j", 0.0079, 0.5, 0.9383]], "relaxed_in": "r²SCAN+rVV10", "before_relaxation": {"source": "a guess, made by putting other elements into another crystal's structure, and relaxing or resizing it with learned potentials", "space_group": "Pmma", "cell": {"a": 7.142, "b": 3.551, "c": 10.612}, "sites": [["Y", "2e", 0.25, 0, 0.0373], ["Y", "4j", 0.0164, 0.5, 0.2813], ["Mg", "2e", 0.25, 0, 0.4934], ["C", "2e", 0.25, 0, 0.2788], ["C", "4j", 0.0067, 0.5, 0.9379]]}}, "notes_on_the_results": {"notes": ["Through its 9 C, Y1 shares faces with 4 Y, edges with 8 Y, and corners with 4 Y. Through its 3 C, Y2 shares edges with 3 Y, and corners with 6 Y (Y–C–Y 94 to 179°). That count leaves out Mg.", "The strongest bonds, judged by their lengths, form layers, and the shortest contact between those is Mg–Mg at 3.53 Å.", "The formation energy is relative to hcp Y (ferromagnetic in r²SCAN+rVV10, unlike the real metal; the moments lower that metal by about 40 meV per Y atom), hcp Mg and graphite.", "The relaxed crystal is itself among the listed phases, one built by analogy with a form of Y₃AlC₃.", "No lower state came from starting with parallel spins.", "Its electrons could fill whole bands, but these overlap the next by at least 1.28 eV."]}, "run_times": {"relaxation_and_ground_state": ["The learned potential PET-MAD, first guess at the structure, which DFT may not use (14 atoms): 14 s on 4 vCPUs (AMD EPYC).", "r²SCAN+rVV10 single point, 2 runs (14 atoms): 10 s (120 k-points, light settings) and 20 s (40 k-points, spin-polarised) on 4 vCPUs (AMD EPYC).", "r²SCAN+rVV10 single point, 3 runs (14 atoms): from 7 s (120 k-points, spin-polarised, light settings) to 10 s (336 k-points) on 16 vCPUs (AMD EPYC), summing to 25 s.", "r²SCAN+rVV10 relaxation (14 atoms, 162 k-points, 6 steps): 14 s on 16 vCPUs (AMD EPYC).", "r²SCAN+rVV10 single point with band energies (14 atoms, 162 k-points, bands at 170 k-points): 13 s on 16 vCPUs (AMD EPYC).", "Together these used 17 vCPU-minutes."]}}